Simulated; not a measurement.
{"formula": "Bi2Ta6O19", "space_group": "P6_3/mcm", "property": "electric field gradients and quadrupole couplings", "method": {"name": "r²SCAN", "program": "dft", "known_error": "These runs use's own PAW data, which differ from the ground state's."}, "notes": ["Spin–orbit coupling is left out, which can move the gradients at and beside Bi and Ta. In our tests it moved some heavy elements' by next to nothing, and Bi's in Bi₂Se₃ by over half."], "caution": "Some of these results are doubtful; see the notes after them.", "values": {"sites": {"Bi": {"Vzz_1e21_V_per_m2": 8.65, "asymmetry": 0.0, "Vzz_axis": "along c", "isotope": "209Bi", "quadrupole_coupling_size_MHz": 88.3, "highest_NQR_line_MHz": 14.7}, "Ta": {"Vzz_1e21_V_per_m2": 27.4, "asymmetry": 0.35, "isotope": "181Ta", "quadrupole_coupling_size_MHz": 2097, "highest_NQR_line_MHz": 444}, "O1": {"Vzz_1e21_V_per_m2": 2.12, "asymmetry": 0.2, "isotope": "17O", "quadrupole_coupling_size_MHz": 1.31, "highest_NQR_line_MHz": 0.391}, "O2": {"Vzz_1e21_V_per_m2": -1.8, "asymmetry": 0.0, "isotope": "17O", "quadrupole_coupling_size_MHz": 1.12, "highest_NQR_line_MHz": 0.335}, "O3": {"Vzz_1e21_V_per_m2": 2.45, "asymmetry": 0.36, "isotope": "17O", "quadrupole_coupling_size_MHz": 1.51, "highest_NQR_line_MHz": 0.443}, "O4": {"Vzz_1e21_V_per_m2": 9.28, "asymmetry": 0.55, "isotope": "17O", "quadrupole_coupling_size_MHz": 5.74, "highest_NQR_line_MHz": 1.64}}}, "structure": {"cell": {"a": 6.274, "c": 20.36}, "sites": [["Bi", "4d", "1/3", "2/3", 0], ["Ta", "12k", 0.3558, 0, 0.1574], ["O", "6g", 0.4011, 0, 0.25], ["O", "8h", "1/3", "2/3", 0.1497], ["O", "12k", 0.2422, 0, 0.6554], ["O", "12k", 0.4015, 0, 0.0581]], "relaxed_in": "r²SCAN", "starting_structure": "a calculated one from the Materials Project"}, "ground_state": {"method": "r²SCAN", "program": "dft", "energy_above_hull_meV_per_atom": 37, "magnetic_order": "none"}, "notes_on_the_results": {"notes": ["The gradients are for atoms at rest. Vzz is the tensor's principal value of largest size. A coupling is the size of eQVzz/h, for the isotope's tabulated quadrupole moment Q (Stone, IAEA, INDC(NDS)-0833, 2021, and for Bi arXiv:2503.19488). A site's number counts its element's sites in the structure's order.", "By Löwdin's projections in the DFT code, Bi's p orbital along the axis of Vzz holds 0.50 electrons, and the two across it 0.52 each on average. These counts move charge from anions to cations, so they compare only between sites with like neighbours, and to about 0.03 electron. In our tests an imbalance of under 0.2 electron followed the gradient poorly.", "At Ta, O1, O2, O3 and O4, a coarser mesh of k-points may change the gradient by up to a quarter, or by 0.04 × 10²¹ V/m² where it is small.", "The remaining notes are on the crystal's structure and ground state.", "The ground state's bands, in r²SCAN, touch or overlap only slightly, and that functional can close a real gap."]}, "run_times": {"this_property": ["r²SCAN single point with electric field gradients (54 atoms, 192 k-points): 83 s on 4 vCPUs (Intel Xeon).", "r²SCAN single point with electric field gradients on a coarser k-mesh as a check (54 atoms, 98 k-points): 2.5 min on 4 vCPUs (Intel Xeon).", "r²SCAN single point (54 atoms, 192 k-points): 38 s on 16 vCPUs (AMD EPYC).", "Together these used 26 vCPU-minutes."]}}